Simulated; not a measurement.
{"subject": "Segregation of Al in place of Si to the coincidence interface of Si-terminated CoSi2(111) with Si-terminated 3C-SiC(111)", "series": ["Guests in place of Si at the coincidence interface of Si-terminated CoSi2(111) with Si-terminated 3C-SiC(111), in which the guest changes", "Al in place of Si at the interfaces of CoSi2 (fluorite), in which the other material or the faces that meet changes"], "method": "Plane-wave PAW r²SCAN, at a cutoff of 510 eV, with no spin–orbit coupling, zero-point energy or entropy. The periodic cell has 212 sites and one guest for every 1.10 nm² of the interface, 11.3 Å from its images. Its size is fixed, and its second interface, whose atoms are held, is 12.5 Å away across the CoSi2. The learned potential PET-MAD proposed forms at the interface from 60 starts. r²SCAN relaxed 7 of those forms, mostly the likeliest to be lowest. The perfect crystal, in a cell of 96 sites, was searched likewise. Throughout, the perfect crystal included, the guest replaces one Si atom. It may prefer another sort of site, which isn't compared here. A guest beside a vacancy wasn't tried, and a large one may lie lower there. Nor was it tried on the sites of the SiC or inside that, where it may lie lower. Relaxations ran to 0.015 eV/Å, looser than the program's default, on 4 k-points with a Gaussian smearing of 0.25 eV. Each energy is a single point on 25 k-points, at a smearing of 0.15 eV, with a search for lower electronic states, extrapolated to no smearing. In those the program solves a few k-points and interpolates to the rest, which isn't its default, and the search's trials take a coarser mesh. The other cells' meshes are about as dense. The other methods are such single points on r²SCAN's lowest structures, scaled to their own volume of CoSi2: PBEsol (390 eV, lengths × 0.9993) and RPBE (390 eV, lengths × 1.0144). Neighbours are an element's atoms up to 1.25 times as far as its nearest. A segregation energy is a form's energy less that of the guest's lowest form in the perfect crystal, so a negative one means that the interface binds it. Whether the guest would dissolve or precipitate isn't tested.", "known_errors": "In our tests on 6 cases at interfaces, twice the area moved the lowest segregation energy by 0.04 eV on average (8% of the mean size, and at most 0.11 eV), and the change in the work of separation by 0.07 eV on average (8% of the mean size, and at most 0.18 eV). Harder searches on other potentials found a form over 0.05 eV lower, in the bulk or at the interface, in none of 20 random cases, and on the faces in 4 of 20. None of those tests had a compound wire or SiO2. ", "lab_check": "Too few measurements could be compared to pass or fail our segregation energies at interfaces. Against the only one, a loosely measured enthalpy at Al's interface with Al₂O₃, r²SCAN bound the guest too weakly, by 57% of the measured size.", "clean_interface": {"method": "r²SCAN", "surface_cells_of_wire_and_partner": [9, 13], "angle_between_their_shortest_lattice_vectors_deg": 13.9, "wire_strain_percent": 0, "partner_principal_strains_percent": [1.5, 1.5], "wire_thickness_A": 12.5, "partner_thickness_A": 10.2, "wire_atoms_in_a_full_layer": 27, "wire_atoms_added_at_the_interface": 0, "wires_outer_layers": [{"atoms": 27, "spacing_from_the_partners_first_layer_A": 2.81}], "pairs_across_the_interface": {"Co-C": {"shortest_A": 3.48}, "Co-Si": {"shortest_A": 2.53, "within_2.84_A": {"pairs_per_nm2": 5.4, "mean_A": 2.58}}, "Si-C": {"shortest_A": 2.94}, "Si-Si": {"shortest_A": 2.36, "within_2.66_A": {"pairs_per_nm2": 8.2, "mean_A": 2.46}}}, "a_layer_of_the_wire": "It has 3 planes, over which its values are means. The outermost plane is 2.18 Å from the partner's first layer.", "work_of_separation_J_m2": 2.98, "work_of_parting_one_layer_within_the_wire_J_m2": 3.09, "found_by": "learned potentials' searches over translations and the number of the wire's formula units, with the lowest forms relaxed in r²SCAN. The orientation and termination were chosen, and the interface was kept sharp."}, "in_the_perfect_crystal": [{"form": "in place of Si", "r²SCAN": {"site_without_the_guest": {"neighbours": "4 Co at a mean 2.30 Å and 6 Si at a mean 2.66 Å", "Voronoi_volume_A3": 13.5}, "guest_to_neighbours_A": {"Co": [2.37, 2.37, 2.37, 2.37], "Si": [2.65, 2.66, 2.66, 2.66, 2.66, 2.66]}, "guest_Voronoi_volume_A3": 13.9, "largest_move_of_the_host_A": 0.07, "guest_Bader_charge_e": 2.2}}], "at_the_interface": [{"form": "in place of Si, 2.3 Å from the plane", "such_places_per_nm2": 0.91, "r²SCAN": {"site_without_the_guest": {"neighbours": "4 Co at a mean 2.35 Å and 6 Si at a mean 2.64 Å", "Voronoi_volume_A3": 13.4}, "guest_to_neighbours_A": {"Co": [2.41, 2.43, 2.43, 2.43], "Si": [2.61, 2.61, 2.61, 2.67, 2.67, 2.67]}, "guest_Voronoi_volume_A3": 13.9, "largest_move_of_the_host_A": 0.08, "guest_Bader_charge_e": 2.21, "segregation_energy_eV": -0.37}}, {"form": "in place of Si, 2.5 Å from the plane", "such_places_per_nm2": 2.72, "r²SCAN": {"site_without_the_guest": {"neighbours": "4 Co at a mean 2.32 Å and 6 Si at a mean 2.61 Å", "Voronoi_volume_A3": 13.0}, "guest_to_neighbours_A": {"Co": [2.33, 2.35, 2.39, 2.47], "Si": [2.52, 2.53, 2.61, 2.61, 2.67, 2.72]}, "guest_Voronoi_volume_A3": 13.4, "largest_move_of_the_host_A": 0.13, "guest_Bader_charge_e": 2.22, "segregation_energy_eV": -0.04}}, {"form": "in place of Si, 2.5 Å from the plane (the tightest site)", "such_places_per_nm2": 0.91, "r²SCAN": {"site_without_the_guest": {"neighbours": "4 Co at a mean 2.31 Å and 6 Si at a mean 2.59 Å", "Voronoi_volume_A3": 12.8}, "guest_to_neighbours_A": {"Co": [2.31, 2.38, 2.38, 2.39], "Si": [2.58, 2.58, 2.58, 2.6, 2.6, 2.61]}, "guest_Voronoi_volume_A3": 13.2, "largest_move_of_the_host_A": 0.07, "guest_Bader_charge_e": 2.24, "segregation_energy_eV": 0.02}}, {"form": "in place of Si, 2.5 Å from the plane", "such_places_per_nm2": 2.72, "r²SCAN": {"site_without_the_guest": {"neighbours": "4 Co at a mean 2.33 Å and 6 Si at a mean 2.60 Å", "Voronoi_volume_A3": 13.0}, "guest_to_neighbours_A": {"Co": [2.33, 2.36, 2.37, 2.53], "Si": [2.47, 2.57, 2.58, 2.62, 2.62, 2.71]}, "guest_Voronoi_volume_A3": 13.4, "largest_move_of_the_host_A": 0.09, "guest_Bader_charge_e": 2.23, "segregation_energy_eV": 0.04}}, {"form": "in place of Si, 2.5 Å from the plane", "such_places_per_nm2": 0.91, "r²SCAN": {"site_without_the_guest": {"neighbours": "4 Co at a mean 2.29 Å and 6 Si at a mean 2.60 Å", "Voronoi_volume_A3": 12.8}, "guest_to_neighbours_A": {"Co": [2.34, 2.37, 2.37, 2.37], "Si": [2.54, 2.54, 2.54, 2.66, 2.66, 2.66]}, "guest_Voronoi_volume_A3": 13.3, "largest_move_of_the_host_A": 0.08, "guest_Bader_charge_e": 2.24, "segregation_energy_eV": 0.1}}, {"form": "in place of Si, 1.0 Å from the plane", "such_places_per_nm2": 2.72, "r²SCAN": {"site_without_the_guest": {"neighbours": "3 Co at a mean 2.25 Å, 4 Si at a mean 2.55 Å and 2 C at a mean 3.29 Å", "Voronoi_volume_A3": 13.8}, "guest_to_neighbours_A": {"Co": [2.29, 2.31, 2.33], "Si": [2.48, 2.59, 2.6, 2.75, 2.95, 2.96], "C": [2.75]}, "guest_Voronoi_volume_A3": 14.0, "largest_move_of_the_host_A": 0.28, "guest_Bader_charge_e": 1.94, "segregation_energy_eV": 0.36}}, {"form": "in place of Si, 1.1 Å from the plane (the roomiest site)", "such_places_per_nm2": 2.72, "r²SCAN": {"site_without_the_guest": {"neighbours": "3 Co at a mean 2.28 Å and 4 Si at a mean 2.50 Å", "Voronoi_volume_A3": 14.6}, "guest_to_neighbours_A": {"Co": [2.34, 2.34, 2.35], "Si": [2.41, 2.53, 2.56, 2.61]}, "guest_Voronoi_volume_A3": 15.2, "largest_move_of_the_host_A": 0.13, "guest_Bader_charge_e": 2.03, "segregation_energy_eV": 0.57}}], "lowest_form": {"segregation_energy_eV": {"r²SCAN": -0.37, "PBEsol": -0.31, "RPBE": -0.31}, "agreement": "The methods agree on the sign. In r²SCAN, PBEsol and RPBE the interface binds the guest. They span 0.06 eV, or 16% of the largest."}, "cohesion": {"method": "The cell is parted between its two materials by 13 Å of vacuum, with a dipole correction, and relaxed. The change in the work of separation is the guest's energy on the faces less that in its lowest form at the interface (Rice and Wang's measure), so a positive one strengthens it and a negative one embrittles it. This is ideal brittle parting, with no plasticity, and it matters only as far as the guest gathers there. r²SCAN relaxed 4 of the potential's forms on the faces. The two materials stay joined at the cell's second interface.", "lab_check": "This sort missed its lab check, of the sign of a guest's effect on adhesion. With the guest in the lowest form that counted on either face, r²SCAN (in some cases r²SCAN+rVV10) had the right sign in 12 of 13 cases where it lowers a measured adhesion, and in 6 of 11 where it raises one (3 of 11 before we found values on oxides' faces unsound, and stopped counting them). With the guest kept on the wire's face those were 9 of 13 and 9 of 11. Most of the measurements are loose, and a bare face can be far more reactive than a real one.", "doubts": ["Some of these results are doubtful; see the notes after them."], "with_the_guest_on_the_face_of_the_wire": {"form": "in place of Si, 3.0 Å beneath the outermost plane of the face of CoSi2", "r²SCAN": {"site_without_the_guest": {"neighbours": "4 Co at a mean 2.32 Å and 6 Si at a mean 2.66 Å", "Voronoi_volume_A3": 13.6}, "guest_to_neighbours_A": {"Co": [2.38, 2.38, 2.38, 2.4], "Si": [2.62, 2.63, 2.64, 2.68, 2.69, 2.69]}, "guest_Voronoi_volume_A3": 14.0, "largest_move_of_the_host_A": 0.1, "guest_Bader_charge_e": 2.21, "change_in_work_function_eV": -0.01, "segregation_energy_eV": -0.06}, "change_in_work_of_separation_eV_per_guest": {"r²SCAN": 0.3, "PBEsol": 0.25, "RPBE": 0.25}, "at_this_coverage": {"r²SCAN": {"J_m2": 0.04, "percent_of_the_clean_work": 1.5}}, "agreement": "The methods agree on the sign. In r²SCAN, PBEsol and RPBE it raises the work of this parting, which may not be the easiest. They span 0.05 eV, or 17% of the largest."}, "with_the_guest_on_the_face_of_the_other_material": "No form there counted, so there's no value, though that parting may be the easier one.", "notes_on_the_results": {"doubts": ["In r²SCAN, PBEsol and RPBE, on the faces, the cell without the guest is magnetic, and the guest can change its moments."]}}, "structure": {"about": "The lowest form at the interface, relaxed in r²SCAN, in Å, from the guest outwards. The interface is normal to z.", "cell": [[11.276, 0.0, 0.0], [-5.638, 9.765, 0.0], [0.0, 0.0, 22.622]], "atoms": "Al 0.00 0.00 0.00; Co 0.00 0.00 -2.41; Co 0.19 2.24 0.91; Co -2.04 -0.96 0.92; Co 1.85 -1.28 0.92; Si 2.04 0.97 1.30; Si -0.17 -2.25 1.30; Si -1.86 1.28 1.30; Si 0.03 2.15 -1.57; Si -1.88 -1.05 -1.57; Si 1.85 -1.11 -1.57; Si 0.00 0.00 3.65; Si -1.92 -3.17 -0.13; Si 3.70 -0.08 -0.13; Si -1.78 3.25 -0.13; Si -3.82 0.01 -0.17; Si 1.90 -3.32 -0.16; Si 1.92 3.31 -0.16; Si -1.85 1.09 -3.23; Si -0.02 -2.15 -3.23; Si 1.87 1.05 -3.23; Co -0.03 -4.32 0.46; Co 3.76 2.13 0.46; Co -3.72 2.19 0.46; Co -1.84 3.26 -2.40; Co -1.90 -3.23 -2.40; Co 3.75 -0.04 -2.40; Co -3.76 0.00 -2.45; Co 1.88 3.26 -2.45; Co 1.88 -3.25 -2.45; C 0.45 -1.73 4.12; C 1.27 1.26 4.12; C -1.72 0.47 4.12; Si 2.17 -2.13 3.34; Si 0.76 2.95 3.34; Si -2.93 -0.81 3.34; Si -3.83 -2.12 1.22; Si 0.08 4.38 1.22; Si 3.75 -2.26 1.22; Si 3.01 0.80 3.47; Si -0.81 -3.01 3.47; Si -2.20 2.21 3.47; Si -3.75 2.18 -1.75; Si -0.01 -4.34 -1.76; Si 3.77 2.16 -1.75; Si 0.00 0.00 -4.72; Si 0.01 4.33 -3.21; Si -3.76 -2.16 -3.21; Si 3.75 -2.17 -3.22; C 3.51 -0.95 4.02; C -2.58 -2.57 4.02; C -0.93 3.52 4.02; Co 5.56 -1.13 0.79; Si -5.60 1.13 1.16; Co 3.84 -4.39 0.79; Si -3.81 4.35 1.16; Si 5.63 -1.09 -1.63; Si 3.76 -4.34 -1.63; Co 1.93 0.97 -5.59; Co -1.81 1.19 -5.59; Co -0.13 -2.16 -5.59; Si 1.90 3.16 -4.73; Si 1.79 -3.22 -4.74; Si -3.69 0.06 -4.74; Si 3.79 0.03 -4.67; Si -1.92 3.27 -4.67; Si -1.87 -3.30 -4.67; C 2.58 -3.94 4.00; C 2.12 4.20 4.00; C -4.70 -0.26 4.00; Si 0.45 -1.75 6.00; Si 1.29 1.27 6.00; Si -1.74 0.48 6.00; C -0.41 -4.76 4.07; C 4.33 2.02 4.08; C -3.92 2.74 4.08; Si 5.26 -1.47 3.29; Si -5.21 1.49 3.46; Si 5.64 -3.26 -0.17; Si -5.64 3.26 -0.20; Si -3.74 4.34 -3.22; Si -5.65 1.07 -3.23; Si -1.93 -0.94 -6.37; Si 0.15 2.14 -6.37; Si 1.78 -1.20 -6.37; C 1.76 -0.49 6.56; C -1.30 -1.28 6.56; C -0.46 1.77 6.56; Si 3.49 -0.99 5.91; Si -2.60 -2.53 5.91; Si -0.89 3.52 5.91; Co 5.64 -3.26 -2.42; Co -5.64 3.25 -2.48; Si 4.27 -4.47 3.29; Co -0.04 4.30 -5.54; Co 3.74 -2.12 -5.54; Co -3.71 -2.19 -5.54; Si -4.32 4.50 3.46; C 2.59 2.52 6.57; C 0.88 -3.50 6.57; C -3.48 0.99 6.57; Si 2.61 -3.98 5.91; Si 2.14 4.25 5.91; Si -4.75 -0.27 5.91; C 5.64 -3.26 3.94; Si 4.33 2.01 5.96; Si -0.42 -4.76 5.96; Si -3.91 2.75 5.96; Si -3.73 2.17 -6.38; Si -0.02 -4.32 -6.38; Si 3.75 2.14 -6.38; Co -5.61 1.12 -5.56; Si 5.64 -3.26 -4.68; Co -3.81 4.34 -5.56; Si -5.64 3.25 -4.74; C 3.92 -2.74 6.52; C 0.42 4.76 6.52; C -4.34 -2.02 6.52; C 4.78 0.25 6.55; C -2.17 -4.27 6.55; C -2.61 4.02 6.55; Si 2.00 0.77 -7.85; Si -1.67 1.35 -7.85; Si -0.33 -2.12 -7.85; Si 3.71 -4.30 -6.00; Si 5.69 -1.06 -6.00; Si 1.76 -0.48 8.44; Si -1.29 -1.28 8.44; Si -0.46 1.76 8.44; Co 7.52 -4.25 0.79; Si -7.49 4.29 1.16; Si 5.64 -3.26 5.86; Si 7.52 -4.34 -1.63; Si 0.25 4.25 -7.81; Si 3.55 -2.35 -7.81; Si -3.81 -1.90 -7.81; Si 7.37 -3.83 3.29; Si -7.38 3.77 3.46; C 0.00 0.00 8.98; Co 0.56 2.13 -8.77; Co 1.57 -1.55 -8.77; Co -2.12 -0.58 -8.77; Si 2.58 2.53 8.46; Si 0.90 -3.50 8.46; Si -3.48 0.97 8.46; C -5.64 3.26 6.57; Si -7.52 4.35 -3.22; Si 0.00 0.00 -9.33; C 0.82 3.01 9.06; C 2.20 -2.22 9.06; C -3.02 -0.79 9.06; C 3.02 0.80 9.09; C -0.82 -3.02 9.09; C -2.20 2.22 9.09; Si 3.92 -2.74 8.43; Si 0.42 4.77 8.43; Si -4.34 -2.02 8.43; Si 4.76 0.25 8.46; Si -2.60 4.00 8.46; Si -2.16 -4.25 8.46; Si -3.84 4.28 -7.83; Si -5.66 1.18 -7.83; Co 3.72 2.08 -8.81; Co -0.06 -4.26 -8.81; Co -3.66 2.18 -8.81; Co 5.39 -1.12 -8.15; Si -1.45 3.33 -9.26; Si 3.61 -0.41 -9.26; Si -2.16 -2.92 -9.26; Co 3.91 -4.54 -8.15; Si 2.08 3.74 -9.32; Si 2.20 -3.67 -9.32; Si -4.28 -0.08 -9.32; Co -7.50 4.29 -5.56; C 5.22 -1.50 9.06; Si 7.51 -4.40 -6.00; C -5.22 1.50 9.07; Si -5.64 3.25 8.46; Si 0.00 0.00 10.83; C 4.33 -4.50 9.06; C -4.33 4.49 9.07; Si 5.64 -3.26 -9.09; C 1.18 1.27 -11.05; C 0.51 -1.65 -11.05; C -1.69 0.39 -11.05; Si 0.76 2.98 10.96; Si 2.20 -2.15 10.96; Si -2.96 -0.83 10.96; Si 2.99 0.85 11.01; Si -2.24 2.17 11.01; Si -0.76 -3.02 11.01; Si -5.64 3.25 -9.44; Si -7.42 4.31 -7.83; C 3.52 -0.88 -11.09; C -1.00 3.49 -11.09; C -2.53 -2.61 -11.09; Co 7.61 -4.11 -8.15; C 4.35 2.07 -10.99; C -0.38 -4.80 -10.99; C -3.97 2.73 -10.99; C 2.13 4.20 -11.12; C 2.57 -3.94 -11.12; C -4.70 -0.26 -11.12; Si -5.22 1.49 10.95; Si 5.24 -1.48 10.97; C 7.37 -3.77 9.06; C -7.37 3.77 9.07; Si -4.32 4.50 10.95; Si 4.30 -4.49 10.97; C 5.64 -3.26 -11.01; Si -7.38 3.78 10.95; Si 7.37 -3.80 10.97"}, "run_times": ["relaxations with the learned potential PET-MAD, which propose the guest's sites, 3 runs (96 to 212 atoms): 41 to 683 s each on 16 vCPUs (AMD EPYC, Intel Xeon).", "r²SCAN relaxation, 11 runs (96 to 212 atoms): 70 to 821 s each on 8 vCPUs (AMD EPYC, Intel Xeon).", "r²SCAN single point, with a search for lower electronic states, in the DFT code, 2 runs (96 atoms): 477 to 539 s each on 8 vCPUs (AMD EPYC).", "PBEsol stresses of the perfect crystal, for its lattice, in the DFT code (3 atoms): 6 s on 16 vCPUs (AMD EPYC).", "PBEsol single point, with a search for lower electronic states, in the DFT code, 2 runs (96 atoms): 174 to 176 s each on 8 vCPUs (AMD EPYC).", "RPBE stresses of the perfect crystal, for its lattice, in the DFT code (3 atoms): 6 s on 16 vCPUs (AMD EPYC).", "RPBE single point, with a search for lower electronic states, in the DFT code, 2 runs (96 atoms): 163 to 285 s each on 8 vCPUs (AMD EPYC).", "r²SCAN single point, with a search for lower electronic states, in the DFT code, 8 runs (212 atoms): 784 to 1,493 s each on 16 vCPUs (AMD EPYC, AMD EPYC 9755, Intel Xeon).", "PBEsol single point, with a search for lower electronic states, in the DFT code, 3 runs (212 atoms): 22 to 36 s each on one H100.", "PBEsol single point, with a search for lower electronic states, in the DFT code (212 atoms): 337 s on 16 vCPUs (AMD EPYC).", "RPBE single point, with a search for lower electronic states, in the DFT code, 3 runs (212 atoms): 23 to 25 s each on one H100.", "RPBE single point, with a search for lower electronic states, in the DFT code (212 atoms): 403 s on 16 vCPUs (AMD EPYC).", "r²SCAN relaxation (212 atoms): 798 s on 16 vCPUs (AMD EPYC).", "r²SCAN relaxation, 8 runs (212 atoms): 17 to 25 s each on one H100.", "r²SCAN single point, with a search for lower electronic states, in the DFT code, 2 runs (212 atoms): 37 to 103 s each on one H200.", "r²SCAN relaxation (212 atoms): 20 s on one H200.", "r²SCAN single point, with a search for lower electronic states, in the DFT code, 6 runs (212 atoms): 32 to 47 s each on one H100.", "PBEsol single point, with a search for lower electronic states, in the DFT code (212 atoms): 22 s on one H200.", "RPBE single point, with a search for lower electronic states, in the DFT code (212 atoms): 21 s on one H200."]}